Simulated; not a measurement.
{"material": "amorphous SiO₂/largely crystalline HfO₂ with an oxide layer of 75% Gd and 25% Sr", "family": "dipole layers between amorphous silica and largely crystalline hafnia", "design": {"dopant": "Sr", "codopant": "Gd", "share": 75}, "added_cations_1e14_per_cm2": {"Gd": 5.44, "Sr": 1.81}, "method": "Learned potentials made this structure. NEP89 quenched the two films, and PET-MAD relaxed them, and then, with every mass set to 25 u, melted the middle of the stack at 5000 K, held it at 3200 K for 4.5 ps, cooled it to 1400 K in 9 ps and then to 100 K, and relaxed it. r²SCAN in VASP at 420 eV (PAW, Γ point, dipole correction) then relaxed it for up to 12 steps, towards 0.12 eV/Å. Atoms tagged 0 stayed where the potentials put them, and those tagged 2 moved as one body. A threshold shift is the vacuum step of a blank, which is the same stack with a layer of HfO₂, less this stack's. The learned potential is poor for open 4f shells, so it melted Y in place of Gd, and only the DFT relaxation tells the two apart. There Gd is trivalent, with its 4f electrons held in the core, so their levels are left out of the gap. Our DFT code has no PAW file of Eu, Gd or Yb with 4f in the core, so VASP calculated these cells. The undoped ones are our DFT code's.", "check_against_measurements": "This method missed its check: for six elements, differences between mean shifts were 0.32 V off, where 0.25 was allowed and predicting no change gives 0.44. That supports a large change's direction, and not its size. The other quantities are unchecked. Measured with Gd alone, in other stacks: about −0.35 V from a cap of unknown dose, though +0.11 V without the gate's silicon overlayer (Caraveo-Frescas et al., Applied Physics Letters, 2012). Measured with Sr alone, in other stacks: the most negative of five caps of unknown dose (Kirsch et al., Applied Physics Letters, 2008), whose shifts were 0.25 to 0.6 V in size (Sivasubramani et al., VLSI Symposium 2007).", "limits": "There is no silicon channel, gate metal or fixed charge, and the layer was put at the interface by hand. The potentials have no explicit long-range electrostatics. PET-MAD's energies favour large dipoles more than r²SCAN's do, so it probably exaggerates differences between layers. The slab's free faces can set its gap. The melt's height is fixed by an assumed volume for each oxide, which the added thickness mostly repeats.", "note": "This is one small glass. Its step scatters from glass to glass by 0.6 to 1.2 V, depending on the layer, so only the mean of many is a prediction. A state's shares are of its weight inside VASP's PAW spheres, and another division would give other shares.", "zero_of_the_shifts": "The blank only adds HfO₂ to HfO₂, which should shift nothing, yet its vacuum step lies 0.26 ± 0.05 V from that of the stack with no layer, for an unknown cause. So the zero of these shifts is unsure by about that much, and those from the blank were mostly more negative than the measured ones.", "threshold_shift_of_all_cells_V": {"mean": -0.618, "standard_error": 0.074, "cells": 128, "mean_from_the_stack_with_no_layer": -0.353}, "r2SCAN": {"vacuum_step_hafnia_less_silica_eV": -1.19, "slab_gap_eV": 4.267, "highest_filled_state_shares": {"O": 0.91, "Si": 0.0, "Hf": 0.07, "Gd": 0.02, "Sr": 0.0}, "lowest_empty_state_shares": {"O": 0.14, "Si": 0.0, "Hf": 0.86, "Gd": 0.0, "Sr": 0.0}, "threshold_shift_V": -0.601, "largest_force_left_eV_per_angstrom": 0.066, "dopants": {"Gd": {"effective_coordination_number": 4.87, "oxygen_bond_angstrom": 2.272, "share_of_its_oxygens_on_Si": 0.5, "share_of_its_oxygens_on_Hf": 0.54}, "Sr": {"effective_coordination_number": 5.07, "oxygen_bond_angstrom": 2.576, "share_of_its_oxygens_on_Si": 0.64, "share_of_its_oxygens_on_Hf": 0.27}}, "Si_O_Si_bridges": 43, "oxygens_on_one_Si": 11, "O_O_bonds": 0}, "structure_from_the_learned_potentials": {"cell_angstrom": [10.5, 10.5, 29.0], "elements": "O O Si O Si O Si O O O O Si O Si O O Si O O O O O O Si O O O O Si O O O Si Si Si O O Si O O Si O Si O O Si Si O O Si O Si Si O Si Si O O O O O O O O O O O Si O O Si Si Hf O O Hf O Hf Hf O O O O O O Hf O Hf O O O O O Hf Hf O Hf Hf O O Hf Hf O O Hf Hf Hf O O Hf O Hf O O O O O O Hf Hf O O O Hf O Hf O O O O O O O O O O O O Hf O O O Hf Hf O Gd Sr O Sr Gd O Gd O O Gd O O Gd O O O O Gd", "tags": "1110001100010010101011111100111101111010010011000101000010111001101101012222221122122222112122221221112112112121112222121212112111211111211211211111111111111111111", "positions_angstrom": [[7.025, 2.881, 10.357], [2.631, 5.651, 9.737], [1.19, 6.01, 10.608], [10.055, 2.446, 8.846], [4.059, 4.326, 5.896], [10.076, 6.903, 7.688], [3.542, 5.914, 12.582], [8.81, 8.977, 11.653], [9.13, 8.247, 5.809], [6.52, 6.773, 7.651], [8.006, 0.011, 5.741], [5.079, 8.059, 11.283], [5.602, 4.932, 5.83], [1.937, 6.441, 5.588], [1.307, 7.596, 9.631], [5.473, 0.71, 6.478], [7.987, 5.993, 13.701], [7.048, 4.171, 7.883], [7.84, 6.642, 12.21], [9.766, 10.467, 7.594], [8.725, 0.674, 10.104], [5.507, 8.081, 9.719], [2.98, 3.116, 9.567], [3.785, 1.769, 9.169], [5.103, 4.662, 9.508], [10.176, 6.656, 11.075], [3.003, 5.303, 5.05], [2.064, 6.485, 7.213], [1.166, 1.186, 12.582], [7.354, 4.495, 13.782], [5.275, 2.228, 8.7], [3.439, 6.494, 14.09], [3.913, 1.186, 6.323], [8.775, 7.422, 11.119], [6.185, 3.5, 9.11], [6.157, 8.964, 12.123], [1.966, 6.243, 12.073], [9.46, 9.825, 6.104], [9.244, 2.857, 11.451], [7.665, 1.368, 7.936], [1.809, 9.397, 5.846], [8.061, 7.572, 9.645], [6.841, 5.403, 6.828], [6.835, 9.361, 7.855], [10.477, 1.37, 13.656], [0.015, 2.956, 10.388], [6.793, 7.977, 8.71], [0.389, 10.054, 5.32], [3.007, 0.001, 5.613], [7.578, 9.696, 12.458], [3.948, 2.685, 5.604], [3.532, 4.547, 9.025], [1.074, 7.456, 8.049], [0.328, 6.162, 5.283], [9.141, 1.09, 8.61], [9.542, 6.713, 6.161], [1.725, 3.827, 14.313], [3.537, 4.511, 7.377], [3.639, 8.697, 11.6], [7.454, 0.835, 12.214], [0.568, 4.453, 10.389], [3.166, 1.264, 7.768], [1.465, 8.93, 7.408], [3.677, 4.285, 12.507], [4.849, 6.53, 11.827], [2.218, 7.992, 5.084], [0.962, 1.771, 11.037], [8.033, 1.828, 11.066], [8.254, 5.712, 6.048], [4.173, 3.06, 14.794], [6.946, 0.243, 6.984], [3.079, 3.24, 13.605], [9.833, 8.82, 23.513], [2.83, 2.323, 21.944], [8.078, 4.727, 23.939], [8.082, 0.913, 22.424], [9.828, 2.325, 21.941], [4.58, 0.913, 22.427], [4.339, 5.26, 18.71], [8.07, 1.091, 20.318], [2.83, 7.571, 21.927], [1.081, 9.965, 23.945], [8.054, 8.923, 19.914], [8.084, 9.969, 23.945], [9.832, 5.044, 22.125], [6.332, 8.822, 23.517], [6.33, 10.298, 22.135], [1.083, 6.159, 22.407], [10.11, 4.104, 18.834], [9.732, 6.579, 18.192], [4.578, 9.969, 23.95], [1.02, 6.484, 20.255], [9.836, 7.571, 21.925], [2.832, 3.576, 23.525], [6.331, 3.58, 23.52], [8.079, 2.283, 23.896], [3.022, 2.363, 19.792], [9.83, 3.578, 23.523], [9.833, 10.298, 22.129], [4.585, 6.465, 20.343], [6.886, 8.771, 15.69], [8.203, 5.153, 18.424], [4.583, 2.281, 23.901], [7.78, 3.545, 19.588], [6.38, 7.674, 19.72], [1.081, 0.912, 22.423], [9.625, 2.446, 19.813], [2.43, 4.043, 18.803], [1.081, 7.523, 23.883], [9.881, 7.915, 19.814], [1.082, 4.721, 23.941], [1.007, 5.518, 18.386], [5.09, 9.506, 15.676], [6.255, 6.053, 18.363], [6.331, 5.045, 22.119], [8.084, 7.529, 23.878], [6.326, 2.324, 21.94], [2.833, 5.042, 22.127], [2.816, 8.056, 19.797], [8.082, 6.162, 22.405], [2.82, 6.621, 18.35], [4.583, 4.726, 23.941], [8.095, 6.379, 20.245], [2.831, 8.82, 23.515], [1.104, 1.492, 20.048], [8.16, 10.279, 18.352], [1.077, 2.278, 23.898], [4.714, 8.876, 19.647], [8.316, 10.063, 16.331], [6.433, 0.998, 18.225], [6.333, 7.574, 21.926], [2.638, 9.326, 18.126], [3.065, 1.511, 17.985], [4.8, 3.558, 19.682], [9.991, 9.248, 18.205], [1.158, 5.032, 16.473], [4.585, 7.528, 23.878], [7.914, 9.467, 14.009], [6.302, 2.17, 19.834], [2.831, 10.296, 22.131], [1.082, 9.083, 20.126], [4.552, 1.088, 20.308], [4.582, 6.16, 22.406], [1.046, 0.059, 18.268], [0.991, 0.592, 16.367], [2.624, 3.256, 16.456], [9.461, 3.428, 14.707], [4.317, 4.575, 16.862], [3.182, 9.139, 14.052], [2.171, 9.649, 10.46], [9.626, 1.28, 18.259], [1.166, 6.229, 14.575], [7.739, 4.359, 16.656], [9.541, 5.847, 14.144], [10.19, 10.016, 15.01], [1.403, 10.094, 12.404], [7.041, 6.834, 14.848], [4.631, 10.171, 17.838], [3.656, 0.595, 10.209], [2.64, 1.769, 13.04], [6.651, 8.718, 17.778], [0.999, 8.336, 14.848], [5.953, 4.733, 15.449]]}, "structure_after_r2SCAN": {"cell_angstrom": [10.5, 10.5, 29.0], "elements": "O O Si O Si O Si O O O O Si O Si O O Si O O O O O O Si O O O O Si O O O Si Si Si O O Si O O Si O Si O O Si Si O O Si O Si Si O Si Si O O O O O O O O O O O Si O O Si Si Hf O O Hf O Hf Hf O O O O O O Hf O Hf O O O O O Hf Hf O Hf Hf O O Hf Hf O O Hf Hf Hf O O Hf O Hf O O O O O O Hf Hf O O O Hf O Hf O O O O O O O O O O O O Hf O O O Hf Hf O Gd Sr O Sr Gd O Gd O O Gd O O Gd O O O O Gd", "tags": "1110001100010010101011111100111101111010010011000101000010111001101101012222221122122222112122221221112112112121112222121212112111211111211211211111111111111111111", "positions_angstrom": [[7.017, 2.888, 10.353], [2.634, 5.668, 9.724], [1.201, 6.037, 10.604], [10.055, 2.446, 8.846], [4.059, 4.326, 5.896], [10.076, 6.903, 7.688], [3.585, 5.979, 12.554], [8.819, 9.009, 11.646], [9.13, 8.247, 5.809], [6.52, 6.773, 7.651], [8.006, 0.011, 5.741], [5.054, 8.139, 11.236], [5.602, 4.932, 5.83], [1.937, 6.441, 5.588], [1.302, 7.603, 9.628], [5.473, 0.71, 6.478], [8.019, 6.044, 13.712], [7.048, 4.171, 7.883], [7.845, 6.685, 12.223], [9.766, 10.467, 7.594], [8.73, 0.686, 10.108], [5.488, 8.124, 9.679], [2.981, 3.126, 9.564], [3.785, 1.779, 9.166], [5.104, 4.673, 9.506], [10.186, 6.687, 11.085], [3.003, 5.303, 5.05], [2.064, 6.485, 7.213], [1.196, 1.303, 12.609], [7.438, 4.529, 13.797], [5.271, 2.24, 8.693], [3.502, 6.578, 14.057], [3.913, 1.186, 6.323], [8.78, 7.444, 11.123], [6.183, 3.509, 9.108], [6.143, 9.043, 12.06], [1.995, 6.261, 12.064], [9.46, 9.825, 6.104], [9.248, 2.894, 11.417], [7.665, 1.368, 7.936], [1.809, 9.397, 5.846], [8.055, 7.584, 9.655], [6.841, 5.403, 6.828], [6.835, 9.361, 7.855], [10.522, 1.546, 13.684], [0.022, 2.987, 10.37], [6.793, 7.977, 8.71], [0.389, 10.054, 5.32], [3.007, 0.001, 5.613], [7.573, 9.73, 12.437], [3.948, 2.685, 5.604], [3.536, 4.56, 9.023], [1.074, 7.456, 8.049], [0.328, 6.162, 5.283], [9.141, 1.09, 8.61], [9.542, 6.713, 6.161], [1.85, 3.927, 14.288], [3.537, 4.511, 7.377], [3.603, 8.755, 11.562], [7.47, 0.87, 12.218], [0.567, 4.486, 10.373], [3.166, 1.264, 7.768], [1.465, 8.93, 7.408], [3.789, 4.357, 12.489], [4.864, 6.61, 11.776], [2.218, 7.992, 5.084], [0.969, 1.803, 11.035], [8.042, 1.857, 11.065], [8.254, 5.712, 6.048], [4.267, 3.077, 14.768], [6.946, 0.243, 6.984], [3.186, 3.307, 13.577], [9.83, 8.89, 23.461], [2.827, 2.393, 21.892], [8.076, 4.797, 23.888], [8.079, 0.983, 22.372], [9.825, 2.395, 21.889], [4.578, 0.983, 22.376], [4.327, 5.313, 18.672], [8.072, 1.142, 20.281], [2.827, 7.641, 21.876], [1.078, 10.035, 23.893], [8.057, 8.967, 19.871], [8.082, 10.039, 23.894], [9.829, 5.114, 22.073], [6.329, 8.892, 23.465], [6.327, 10.368, 22.083], [1.08, 6.229, 22.356], [10.112, 4.179, 18.889], [9.745, 6.636, 18.18], [4.575, 10.038, 23.898], [1.026, 6.54, 20.22], [9.834, 7.641, 21.873], [2.829, 3.646, 23.474], [6.328, 3.65, 23.469], [8.076, 2.353, 23.845], [3.035, 2.422, 19.763], [9.827, 3.647, 23.471], [9.83, 10.368, 22.077], [4.562, 6.508, 20.298], [6.92, 8.81, 15.679], [8.222, 5.208, 18.446], [4.58, 2.351, 23.849], [7.786, 3.58, 19.551], [6.384, 7.725, 19.672], [1.079, 0.982, 22.371], [9.618, 2.488, 19.782], [2.431, 4.102, 18.808], [1.078, 7.593, 23.831], [9.889, 7.98, 19.782], [1.079, 4.791, 23.889], [1.003, 5.553, 18.372], [5.142, 9.56, 15.641], [6.258, 6.085, 18.347], [6.328, 5.114, 22.068], [8.081, 7.599, 23.827], [6.324, 2.394, 21.889], [2.83, 5.111, 22.075], [2.804, 8.091, 19.754], [8.079, 6.232, 22.354], [2.795, 6.663, 18.301], [4.58, 4.796, 23.89], [8.086, 6.433, 20.215], [2.828, 8.89, 23.464], [1.107, 1.542, 20.016], [8.178, 10.328, 18.315], [1.074, 2.348, 23.846], [4.713, 8.899, 19.611], [8.346, 10.094, 16.309], [6.468, 1.068, 18.187], [6.33, 7.644, 21.875], [2.619, 9.367, 18.113], [3.053, 1.546, 17.989], [4.816, 3.586, 19.574], [10.005, 9.318, 18.201], [1.058, 4.992, 16.469], [4.582, 7.598, 23.827], [7.894, 9.483, 13.988], [6.311, 2.219, 19.796], [2.828, 10.366, 22.08], [1.086, 9.127, 20.107], [4.565, 1.151, 20.27], [4.579, 6.23, 22.354], [1.059, 0.124, 18.257], [1.017, 0.686, 16.363], [2.619, 3.266, 16.422], [9.528, 3.55, 14.884], [4.257, 4.68, 16.82], [3.258, 9.204, 14.032], [2.069, 9.731, 10.478], [9.629, 1.341, 18.224], [1.219, 6.298, 14.586], [7.788, 4.399, 16.686], [9.574, 5.962, 14.16], [10.242, 10.101, 14.945], [1.388, 10.193, 12.497], [7.065, 6.878, 14.852], [4.642, 10.226, 17.807], [3.651, 0.601, 10.202], [2.692, 1.861, 13.001], [6.67, 8.761, 17.757], [1.089, 8.421, 14.871], [5.979, 4.745, 15.454]]}, "run_times": ["melt and quench of 2 cells with the learned potential PET-MAD, 64 runs (163 atoms): 2,127 to 6,183 s each on 4 vCPUs (AMD EPYC, Intel Xeon).", "r²SCAN relaxation in VASP, 128 runs (163 atoms): 764 to 6,133 s each on 16 vCPUs (AMD EPYC, Intel Xeon).", "HSE06 single point in VASP, 4 runs (163 atoms): 1,410 to 1,821 s each on 16 vCPUs (AMD EPYC, Intel Xeon)."]}